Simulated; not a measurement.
{"material": "amorphous SiO₂/largely crystalline HfO₂ with an oxide layer of 75% Ge and 25% Mg", "family": "dipole layers between amorphous silica and largely crystalline hafnia", "design": {"dopant": "Mg", "codopant": "Ge", "share": 75}, "added_cations_1e14_per_cm2": {"Ge": 5.44, "Mg": 1.81}, "method": "Learned potentials made this structure. NEP89 quenched the two films, and PET-MAD relaxed them, and then, with every mass set to 25 u, melted the middle of the stack at 5000 K, held it at 3200 K for 4.5 ps, cooled it to 1400 K in 9 ps and then to 100 K, and relaxed it. r²SCAN at 500 eV (PAW, Γ point, dipole correction) then relaxed it for up to 12 steps, towards 0.12 eV/Å. Atoms tagged 0 stayed where the potentials put them, and those tagged 2 moved as one body. The undoped stacks' and crystalline oxides' values were calculated beforehand in the DFT code, with the same PAW files. A threshold shift is the vacuum step of a blank, which is the same stack with a layer of HfO₂, less this stack's.", "check_against_measurements": "This method missed its check: for six elements, differences between mean shifts were 0.32 V off, where 0.25 was allowed and predicting no change gives 0.44. That supports a large change's direction, and not its size. The other quantities are unchecked. No measured shift was compared for Ge.", "limits": "There is no silicon channel, gate metal or fixed charge, and the layer was put at the interface by hand. The potentials have no explicit long-range electrostatics. PET-MAD's energies favour large dipoles more than r²SCAN's do, so it probably exaggerates differences between layers. The slab's free faces can set its gap. The melt's height is fixed by an assumed volume for each oxide, which the added thickness mostly repeats.", "note": "This is one small glass. Its step scatters from glass to glass by 0.6 to 1.2 V, depending on the layer, so only the mean of many is a prediction. A state's shares are as the DFT code divides it among the atoms, and another division would give other shares.", "zero_of_the_shifts": "The blank only adds HfO₂ to HfO₂, which should shift nothing, yet its vacuum step lies 0.26 ± 0.05 V from that of the stack with no layer, for an unknown cause. So the zero of these shifts is unsure by about that much, and those from the blank were mostly more negative than the measured ones. This layer's mean shift is negative from the blank and positive from the stack with no layer, so the calculation doesn't show which way it moves a threshold.", "threshold_shift_of_all_cells_V": {"mean": -0.193, "standard_error": 0.07, "cells": 127, "mean_from_the_stack_with_no_layer": 0.063}, "r2SCAN": {"vacuum_step_hafnia_less_silica_eV": -1.823, "slab_gap_eV": 3.562, "highest_filled_state_shares": {"O": 0.96, "Si": 0.0, "Hf": 0.04, "Ge": 0.0, "Mg": 0.0}, "lowest_empty_state_shares": {"O": 0.43, "Si": 0.0, "Hf": 0.57, "Ge": 0.0, "Mg": 0.0}, "threshold_shift_V": 0.408, "largest_force_left_eV_per_angstrom": 0.108, "dopants": {"Ge": {"effective_coordination_number": 4.03, "oxygen_bond_angstrom": 1.759, "share_of_its_oxygens_on_Si": 0.29, "share_of_its_oxygens_on_Hf": 0.48}, "Mg": {"effective_coordination_number": 3.32, "oxygen_bond_angstrom": 1.953, "share_of_its_oxygens_on_Si": 0.62, "share_of_its_oxygens_on_Hf": 0.0}}, "Si_O_Si_bridges": 44, "oxygens_on_one_Si": 8, "O_O_bonds": 0}, "structure_from_the_learned_potentials": {"cell_angstrom": [10.5, 10.5, 29.0], "elements": "O O O O O Si Si O Si Si Si O Si Si O O O Si O Si Si O O Si Si Si O O O O O Si O O O O O O O O Si O O O Si O O O O O O O O Si O O O Si Si O Si Si Si O Si O Si O O O O O Hf O O O Hf O Hf O O O O O O O Hf O O O Hf Hf O O O O Hf O O O O O O Hf Hf O Hf O Hf O O Hf O O Hf Hf O O Hf O Hf O Hf O Hf O Hf O O Hf O Hf O O Hf O O O O O O O Hf Hf O O Ge O O O Ge Ge O Ge O O O Ge O Mg O O O O Ge Mg", "tags": "1010110000001111001011010011000100110011101000010101110010110100101101102112222212121122122122212121111111122221112221122112111222121212212112111111111111111111111111", "positions_angstrom": [[10.063, 3.846, 12.671], [6.463, 9.793, 5.322], [6.588, 3.714, 12.115], [7.145, 3.904, 5.703], [8.152, 5.807, 12.733], [9.37, 0.85, 9.092], [5.062, 9.721, 6.16], [4.737, 3.018, 6.246], [2.286, 0.317, 6.24], [1.471, 7.931, 7.509], [6.609, 5.971, 8.595], [3.157, 4.156, 7.976], [3.045, 5.496, 11.797], [9.382, 5.135, 11.918], [1.29, 8.209, 9.111], [4.641, 5.69, 11.974], [5.326, 6.929, 8.221], [5.747, 4.28, 6.438], [2.363, 6.734, 12.607], [3.699, 2.698, 7.436], [1.034, 9.373, 10.211], [4.769, 3.801, 10.374], [3.79, 0.089, 5.604], [5.782, 4.751, 11.226], [8.681, 3.822, 6.271], [6.807, 9.943, 8.589], [10.184, 10.191, 9.869], [2.382, 10.286, 10.45], [4.597, 8.189, 6.05], [6.177, 4.528, 7.989], [0.676, 4.201, 8.615], [3.985, 2.448, 10.11], [8.748, 3.639, 7.891], [8.982, 10.395, 5.383], [1.202, 4.705, 14.756], [6.615, 5.732, 10.201], [1.889, 9.407, 6.951], [8.011, 6.479, 7.875], [9.753, 2.242, 9.82], [7.735, 0.727, 9.06], [2.151, 4.232, 9.248], [4.516, 2.015, 8.655], [5.498, 4.179, 18.893], [9.978, 0.842, 7.599], [9.97, 1.032, 5.983], [5.452, 10.163, 7.699], [8.366, 7.775, 5.56], [2.401, 2.81, 10.044], [2.732, 6.909, 7.257], [0.792, 8.748, 11.671], [0.962, 0.732, 5.376], [2.92, 0.006, 13.111], [4.31, 1.366, 11.295], [0.862, 7.438, 12.561], [9.45, 2.54, 5.624], [2.49, 1.681, 7.113], [4.601, 9.241, 11.562], [7.912, 9.303, 5.901], [6.256, 9.298, 11.554], [6.583, 9.097, 9.944], [9.066, 6.73, 6.615], [7.566, 7.118, 13.505], [4.341, 6.862, 6.911], [4.889, 5.607, 6.006], [3.504, 10.407, 11.627], [9.337, 5.275, 5.933], [9.705, 3.73, 9.192], [6.767, 0.167, 12.165], [0.046, 7.358, 6.945], [2.475, 5.458, 10.26], [9.15, 4.697, 10.367], [7.828, 9.237, 7.535], [9.564, 9.438, 22.138], [9.613, 5.894, 20.033], [8.193, 0.373, 17.162], [0.177, 0.689, 21.858], [6.896, 7.688, 23.229], [5.745, 2.438, 23.668], [4.305, 2.436, 22.148], [2.936, 9.43, 23.611], [4.083, 6.197, 19.938], [0.492, 5.939, 23.674], [8.589, 7.346, 17.05], [5.745, 5.942, 23.668], [6.911, 1.677, 19.403], [6.092, 4.186, 16.062], [6.897, 4.189, 23.234], [2.935, 5.933, 23.622], [4.13, 2.291, 20.073], [0.178, 4.187, 21.861], [9.562, 2.439, 22.141], [5.207, 7.656, 18.936], [2.899, 0.687, 21.663], [5.425, 4.186, 21.852], [2.936, 2.429, 23.627], [1.586, 2.949, 19.679], [9.563, 5.939, 22.137], [9.375, 2.559, 19.965], [0.493, 2.436, 23.678], [3.98, 2.124, 14.732], [9.004, 9.452, 19.9], [8.236, 4.398, 18.274], [3.684, 7.631, 15.011], [3.378, 4.192, 19.344], [7.262, 5.574, 16.885], [5.494, 1.187, 17.142], [1.51, 9.6, 17.503], [5.426, 7.685, 21.843], [4.308, 5.935, 22.148], [2.902, 7.674, 21.662], [8.184, 2.442, 23.606], [5.044, 0.62, 19.204], [3.155, 0.518, 18.417], [0.533, 6.558, 16.278], [1.645, 7.684, 23.247], [1.643, 4.184, 23.254], [8.153, 4.188, 21.649], [5.553, 6.959, 17.036], [2.031, 7.499, 19.664], [8.152, 0.693, 21.649], [6.893, 0.689, 23.231], [6.998, 6.783, 19.105], [0.055, 4.195, 19.218], [8.184, 9.439, 23.599], [8.931, 7.569, 19.107], [1.679, 5.463, 19.345], [8.854, 0.726, 19.033], [2.9, 4.176, 21.67], [0.494, 9.436, 23.675], [4.31, 9.435, 22.14], [6.141, 9.479, 18.277], [1.645, 0.684, 23.249], [2.349, 0.059, 15.926], [0.181, 7.689, 21.853], [7.153, 3.656, 19.71], [5.745, 9.438, 23.661], [8.185, 5.942, 23.601], [0.256, 3.844, 17.311], [8.155, 7.686, 21.646], [0.014, 9.269, 16.265], [1.66, 9.474, 20.011], [5.423, 0.688, 21.846], [4.704, 2.921, 16.409], [1.89, 0.946, 19.836], [3.086, 8.123, 18.116], [1.22, 1.962, 13.99], [2.625, 1.001, 14.525], [6.037, 9.372, 15.43], [4.598, 9.358, 20.098], [6.476, 6.655, 14.658], [1.134, 3.574, 13.394], [5.285, 7.729, 15.456], [8.772, 5.066, 15.593], [9.839, 7.818, 15.655], [0.331, 0.603, 18.462], [0.374, 7.898, 18.575], [2.55, 4.103, 12.514], [10.433, 4.913, 16.018], [6.829, 8.028, 12.393], [2.106, 6.639, 14.882], [10.464, 6.326, 11.839], [0.654, 7.72, 14.114], [8.661, 7.962, 14.341], [3.288, 3.756, 17.425], [6.605, 10.296, 16.787], [6.147, 1.901, 12.268]]}, "structure_after_r2SCAN": {"cell_angstrom": [10.5, 10.5, 29.0], "elements": "O O O O O Si Si O Si Si Si O Si Si O O O Si O Si Si O O Si Si Si O O O O O Si O O O O O O O O Si O O O Si O O O O O O O O Si O O O Si Si O Si Si Si O Si O Si O O O O O Hf O O O Hf O Hf O O O O O O O Hf O O O Hf Hf O O O O Hf O O O O O O Hf Hf O Hf O Hf O O Hf O O Hf Hf O O Hf O Hf O Hf O Hf O Hf O O Hf O Hf O O Hf O O O O O O O Hf Hf O O Ge O O O Ge Ge O Ge O O O Ge O Mg O O O O Ge Mg", "tags": "1010110000001111001011010011000100110011101000010101110010110100101101102112222212121122122122212121111111122221112221122112111222121212212112111111111111111111111111", "positions_angstrom": [[10.118, 3.894, 12.61], [6.463, 9.793, 5.322], [6.665, 3.755, 12.119], [7.145, 3.904, 5.703], [8.227, 5.872, 12.697], [9.373, 0.854, 9.093], [5.062, 9.721, 6.16], [4.737, 3.018, 6.246], [2.286, 0.317, 6.24], [1.471, 7.931, 7.509], [6.609, 5.971, 8.595], [3.157, 4.156, 7.976], [3.089, 5.517, 11.768], [9.428, 5.182, 11.866], [1.299, 8.216, 9.109], [4.682, 5.703, 11.952], [5.326, 6.929, 8.221], [5.747, 4.28, 6.438], [2.414, 6.762, 12.565], [3.699, 2.698, 7.436], [1.058, 9.391, 10.199], [4.826, 3.776, 10.394], [3.79, 0.089, 5.604], [5.825, 4.761, 11.229], [8.681, 3.822, 6.271], [6.807, 9.943, 8.589], [10.205, 10.204, 9.866], [2.419, 10.291, 10.416], [4.597, 8.189, 6.05], [6.177, 4.528, 7.989], [0.676, 4.201, 8.615], [4.0, 2.456, 10.112], [8.748, 3.639, 7.891], [8.982, 10.395, 5.383], [1.238, 4.726, 14.712], [6.636, 5.74, 10.194], [1.889, 9.407, 6.951], [8.011, 6.479, 7.875], [9.753, 2.249, 9.819], [7.736, 0.727, 9.064], [2.152, 4.235, 9.243], [4.516, 2.015, 8.655], [5.522, 4.21, 18.796], [9.978, 0.842, 7.599], [9.97, 1.032, 5.983], [5.452, 10.163, 7.699], [8.366, 7.775, 5.56], [2.419, 2.829, 10.056], [2.732, 6.909, 7.257], [0.833, 8.786, 11.667], [0.962, 0.732, 5.376], [2.946, 0.022, 13.085], [4.333, 1.366, 11.278], [0.91, 7.448, 12.513], [9.45, 2.54, 5.624], [2.49, 1.681, 7.113], [4.638, 9.258, 11.561], [7.912, 9.303, 5.901], [6.286, 9.318, 11.518], [6.589, 9.074, 9.917], [9.066, 6.73, 6.615], [7.621, 7.172, 13.46], [4.341, 6.862, 6.911], [4.889, 5.607, 6.006], [3.532, 10.414, 11.603], [9.337, 5.275, 5.933], [9.706, 3.732, 9.183], [6.83, 0.191, 12.078], [0.046, 7.358, 6.945], [2.51, 5.468, 10.235], [9.151, 4.72, 10.334], [7.828, 9.237, 7.535], [9.599, 9.51, 22.05], [9.638, 5.963, 19.952], [8.235, 0.421, 17.082], [0.211, 0.76, 21.771], [6.93, 7.76, 23.141], [5.779, 2.51, 23.581], [4.339, 2.508, 22.061], [2.971, 9.501, 23.523], [4.123, 6.258, 19.856], [0.526, 6.01, 23.586], [8.62, 7.402, 16.986], [5.779, 6.013, 23.581], [6.956, 1.751, 19.308], [6.097, 4.263, 15.976], [6.931, 4.26, 23.146], [2.969, 6.005, 23.534], [4.152, 2.346, 19.984], [0.212, 4.258, 21.774], [9.596, 2.51, 22.053], [5.246, 7.728, 18.854], [2.934, 0.758, 21.576], [5.459, 4.258, 21.765], [2.97, 2.5, 23.54], [1.608, 3.018, 19.606], [9.597, 6.01, 22.049], [9.4, 2.633, 19.887], [0.527, 2.507, 23.59], [3.974, 2.198, 14.681], [9.023, 9.533, 19.809], [8.25, 4.467, 18.19], [3.725, 7.667, 14.928], [3.408, 4.258, 19.252], [7.288, 5.631, 16.794], [5.549, 1.249, 17.044], [1.533, 9.665, 17.431], [5.46, 7.756, 21.755], [4.342, 6.006, 22.06], [2.936, 7.746, 21.575], [8.218, 2.514, 23.518], [5.096, 0.685, 19.107], [3.211, 0.583, 18.336], [0.554, 6.577, 16.247], [1.679, 7.755, 23.16], [1.677, 4.255, 23.166], [8.187, 4.26, 21.562], [5.589, 7.029, 16.959], [2.064, 7.567, 19.583], [8.187, 0.764, 21.561], [6.928, 0.761, 23.144], [7.024, 6.836, 19.03], [0.09, 4.268, 19.14], [8.218, 9.511, 23.511], [8.955, 7.641, 19.033], [1.71, 5.529, 19.246], [8.899, 0.805, 18.945], [2.934, 4.248, 21.582], [0.528, 9.508, 23.588], [4.344, 9.506, 22.052], [6.176, 9.535, 18.176], [1.679, 0.756, 23.162], [2.378, 0.132, 15.873], [0.215, 7.761, 21.766], [7.183, 3.731, 19.624], [5.779, 9.51, 23.574], [8.219, 6.014, 23.513], [0.26, 3.868, 17.243], [8.189, 7.758, 21.559], [0.067, 9.303, 16.182], [1.696, 9.546, 19.916], [5.457, 0.76, 21.759], [4.732, 2.987, 16.337], [1.95, 1.028, 19.743], [3.12, 8.182, 18.042], [1.234, 1.99, 13.919], [2.642, 1.053, 14.46], [6.072, 9.428, 15.339], [4.657, 9.434, 20.016], [6.527, 6.7, 14.604], [1.174, 3.607, 13.343], [5.326, 7.783, 15.371], [8.799, 5.11, 15.509], [9.876, 7.847, 15.597], [0.378, 0.681, 18.387], [0.396, 7.956, 18.51], [2.607, 4.13, 12.498], [10.453, 4.942, 15.948], [6.868, 8.058, 12.352], [2.144, 6.661, 14.859], [10.531, 6.348, 11.747], [0.667, 7.686, 14.068], [8.692, 8.036, 14.298], [3.3, 3.819, 17.344], [6.65, 10.352, 16.692], [6.223, 1.929, 12.169]]}, "run_times": ["melt and quench of 2 cells with the learned potential PET-MAD, 64 runs (166 atoms): 1,960 to 6,501 s each on 4 vCPUs (AMD EPYC, Intel Xeon).", "r²SCAN relaxation, 128 runs (166 atoms): 92 to 930 s each on 16 vCPUs (AMD EPYC, Intel Xeon).", "HSE06 single point, 4 runs (166 atoms): 463 to 975 s each on 16 vCPUs (AMD EPYC, Intel Xeon)."]}